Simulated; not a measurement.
{"material": "amorphous La₄₀Ta₃₅Al₂₅ oxide", "nominal_atomic_percent": {"Al": 8.77, "La": 14.04, "O": 64.91, "Ta": 12.28}, "how_its_cells_were_made": "The learned potential PET-MAD-S 1.6 cooled 6 melts of about 103 atoms (starting temperature 4200 to 4500 K) at 92 to 98 K/ps, with its pressure corrected to DFT's, to 45% of their starting temperature, and then to 300 K in a few ps. VASP, in r²SCAN+rVV10 without spin, then relaxed each glass's atoms and volume at 0 K. Springs kept the hot anions from pairing. So fast a quench leaves more disorder than a real glass has, and the composition may really crystallise or unmix.", "cell": "Number 1 of 6. One cell's values scatter about the glass's.", "atoms_in_the_cell": {"Al": 9, "La": 14, "O": 67, "Ta": 13}, "structure": {"method": "A learned potential's quench, last relaxed in r²SCAN+rVV10 by our DFT code.", "cubic_cell_side_angstrom": 11.091, "positions_angstrom": {"Al": [[4.1, 10.77, 10.02], [1.04, 7.77, 3.54], [1.44, 0.4, 1.4], [4.78, 4.11, 1.11], [7.16, 0.12, 9.96], [0.99, 0.08, 9.65], [2.1, 6.08, 1.54], [4.37, 0.56, 2.04], [2.97, 0.98, 7.56]], "La": [[7.67, 0.77, 6.53], [1.52, 2.73, 3.7], [8.37, 8.64, 1.27], [9.99, 4.98, 2.11], [5.2, 2.83, 4.74], [3.71, 6.61, 5.24], [5.88, 2.83, 9.49], [6.84, 5.66, 7.22], [3.59, 6.59, 9.2], [10.23, 10.64, 3.79], [9.5, 2.23, 10.29], [2.04, 3.28, 10.97], [9.17, 8.74, 8.4], [4.25, 8.37, 1.42]], "O": [[4.07, 9.25, 9.1], [5.57, 7.52, 3.87], [5.14, 7.51, 7.32], [3.12, 3.9, 5.19], [4.09, 2.45, 7.56], [7.91, 1.27, 8.82], [6.35, 9.47, 2.2], [2.09, 7.27, 7.36], [10.42, 3.72, 4.06], [1.92, 9.85, 0.95], [7.15, 3.22, 6.22], [5.41, 7.5, 10.56], [7.32, 1.34, 0.2], [8.94, 5.47, 5.55], [0.77, 1.16, 11.02], [0.43, 1.15, 4.98], [5.65, 5.23, 9.27], [6.38, 4.27, 0.39], [4.21, 10.99, 6.88], [10.44, 6.22, 8.29], [2.69, 0.5, 9.29], [10.5, 9.45, 1.43], [7.85, 6.82, 9.31], [2.77, 7.11, 2.89], [4.4, 9.09, 5.5], [1.15, 6.58, 4.87], [5.76, 1.62, 2.53], [6.16, 0.06, 4.92], [2.43, 4.43, 9.03], [10.69, 4.43, 10.74], [1.69, 9.41, 4.19], [9.06, 2.81, 1.49], [1.32, 4.46, 1.9], [8.07, 9.78, 10.32], [6.89, 9.83, 7.71], [10.82, 0.82, 8.7], [5.8, 5.35, 5.07], [2.82, 1.41, 1.9], [9.72, 2.48, 6.52], [1.0, 4.65, 6.7], [4.28, 2.77, 0.06], [8.4, 4.23, 9.29], [8.34, 1.8, 4.13], [4.47, 10.65, 0.6], [6.16, 6.58, 1.58], [5.04, 4.39, 2.83], [10.18, 7.53, 10.55], [0.53, 9.49, 9.7], [2.16, 7.31, 0.08], [4.08, 5.22, 7.18], [7.66, 4.17, 3.5], [1.79, 10.86, 6.66], [8.23, 6.68, 3.32], [9.78, 10.77, 6.46], [3.52, 5.27, 0.69], [7.87, 7.63, 6.58], [3.27, 1.18, 4.68], [5.52, 0.41, 9.37], [8.46, 11.06, 2.19], [0.29, 0.97, 2.52], [4.19, 10.28, 3.27], [1.61, 2.17, 7.33], [8.49, 5.99, 0.49], [0.48, 7.03, 1.91], [7.91, 9.12, 4.44], [10.35, 8.2, 3.86], [10.37, 7.9, 6.34]], "Ta": [[9.55, 5.66, 9.85], [0.59, 8.5, 0.29], [5.11, 9.36, 7.52], [2.74, 3.88, 7.19], [6.46, 5.75, 3.3], [7.73, 1.62, 2.16], [8.93, 7.5, 5.01], [0.58, 6.5, 6.71], [6.62, 6.07, 10.74], [2.99, 10.48, 5.13], [8.82, 3.56, 5.05], [11.05, 1.11, 6.76], [6.01, 9.49, 4.03]]}}, "density": {"method": "The volume that VASP's r²SCAN+rVV10 gave after the learned potential's quench.", "known_error": "It was 4% from the measured density (root mean square) in 45 oxide glasses and dense films.", "g_per_cm3": 6.83}, "thermal_conductivity": {"method": "Calculated by the harmonic theory of Allen and Feldman, in r²SCAN+rVV10 without spin, by our plane-wave PAW DFT code. That relaxed the cell's atoms again at its volume, to 0.003 eV/Å, and found its force constants by perturbation theory, at 500 eV and Γ. They were interpolated to 4×4×4 wavevectors, with the long-ranged forces of the Born charges. A mode's diffusivity sums its couplings to the others by the heat flux, and we gave that sum's delta function a Gaussian's standard deviation of 1.1 meV, which is four spacings of the lower half of the modes. The modes have Bose–Einstein statistics, and the structure is frozen at every temperature. Anharmonicity, the long free paths of sound waves, any electrons' heat and a film's interfaces are left out.", "known_error": "It usually reads low, and it failed its check on films. For about 55 bulk oxide glasses at room temperature, it gave a median 0.8 of the measured value, and 0.65 to 1.1 for eight in ten. About a quarter of those were measured as diffusivities, which we multiplied by our own heat capacities. For 19 oxide and nitride films the median was 0.8 too, but that range was 0.5 to 1.6, and it predicted the changes between one laboratory's films no better than assuming none. In–Zn and In–Ga–Zn oxides read 0.45 to 0.75, and no oxide of Hf or Zr could be checked. Other temperatures are nearly unchecked, and the cold values can be much lower still, as Si₃N₄'s was at 100 K.", "at_300_k_w_per_m_k": 0.767, "along_x_y_and_z_at_300_k_w_per_m_k": [0.782, 0.727, 0.793], "by_temperature_w_per_m_k": {"100 K": 0.379, "150 K": 0.525, "200 K": 0.633, "250 K": 0.711, "300 K": 0.767, "400 K": 0.839, "500 K": 0.878, "600 K": 0.903}}, "dielectric_response": {"method": "Perturbation theory in r²SCAN+rVV10 by our DFT code, on a shifted 2×2×2 mesh, with the ions' part from the harmonic modes at Γ. One soft mode can dominate that part in a cell.", "known_error": "These weren't themselves checked against measurements. In 356 oxide cells both constants were a median 2% above those of a method in VASP, whose static constant erred by about 25% against measured oxides. That one was 1.6 to 1.8 times too high for five of nine films with much La or Zr, and only 0.4 to 0.6 of the four highest measured constants, those of Nb₂O₅, SrTa₂O₆, LaLuO₃ and a bismuth borate.", "electronic_dielectric_constant": 4.15, "static_dielectric_constant": 22.1, "mean_born_charges_e": {"Al": 2.94, "La": 4.26, "O": -2.4, "Ta": 5.74}}, "run_times": ["r²SCAN+rVV10 relaxation, perturbation theory with a field and Allen–Feldman sums in our DFT code (103 atoms): 690 s on 16 vCPUs (AMD EPYC)."]}